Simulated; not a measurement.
{"formula": "RuSbS", "space_group": "P2_1/c", "property": "point defect", "of": {"defect": "S vacancy"}, "method": {"name": "DD-RSH-CAM supercell at one k-point, with the atoms held where r²SCAN left them after a search in PBEsol, and corrected for its size", "program": "VASP 6.6.1, with our DFT code for the band gap and the permittivities, our DFT code for the step to the valence-band top, and pydefect 0.10.1 for the correction", "known_error": "Seven anion vacancies' levels were 0.2 eV from measured ones on average. Any check of this hybrid's levels against measurement, here or in the notes, used r²SCAN's step from the supercell's highest filled level to the valence-band top. None was repeated with the hybrid's own step, which is used here. That step is calculated in our DFT code, and is taken to be the same in VASP."}, "notes": ["Charges from +2 to −2 were calculated, in a supercell of 72 atoms whose images lie 11.7 Å apart. There, at one mean-value k-point, away from Γ, VASP relaxed twelve defect structures with PBEsol, and then, with r²SCAN, the best at each charge that the defect held. A relaxation stops, often at its first step in the second functional, once it is predicted to gain under 4 meV more in the first or 8 meV in the second, and that gain is counted. One that runs out of steps may have up to 50 meV left. The size correction (after Kumagai and Oba) uses a static permittivity of 26 to 28 by axis."], "caution": "Some of these results are doubtful; see the notes after them.", "structure": {"cell": {"a": 6.221, "b": 6.158, "c": 6.232, "beta": 111.59}, "sites": [["Ru", "4e", 0.204, 0.0124, 0.1974], ["Sb", "4e", 0.3506, 0.6287, 0.1291], ["S", "4e", 0.1471, 0.1321, 0.8204]], "relaxed_in": "r²SCAN", "starting_structure": "a calculated one from the Materials Project"}, "values": {"host_band_gap_eV": 1.31, "stable_charges": null, "transition_levels": [{"charges": "+1/-1", "above_valence_band_eV": null, "below_conduction_band_eV": null}, {"charges": "-1/-2", "above_valence_band_eV": 0.62, "below_conduction_band_eV": 0.68}]}, "ground_state": {"method": "r²SCAN", "program": "our DFT code", "energy_above_hull_meV_per_atom": 0, "magnetic_order": "none"}, "notes_on_the_results": {"notes": ["VASP then ran DD-RSH-CAM on four of the defect's structures and on the perfect cell, with the atoms held. Those are the states that were stable in r²SCAN or might become so, and the hybrid hasn't tested any other charge. The valence-band top is the perfect cell's highest level, moved by DD-RSH-CAM's own step from its k-point to the true top, and the gap of 1.3 eV is DD-RSH-CAM's by our DFT code. These values leave out spin–orbit coupling, which hardly changes the ground state's gap. The step from the perfect cell's highest filled level to the valence-band top is 0.21 eV, by two DD-RSH-CAM runs in our DFT code on r²SCAN's structures: the perfect supercell at its one k-point, and the crystal's own cell on a k-mesh. Having only one k-point shifts that level, usually downwards through the exact exchange, and counting the step from it cancels that error. DD-RSH-CAM's share of exact exchange falls from 100% at short range to 6% at long range, which is the inverse of the crystal's electronic permittivity, and is half way between at 0.3 Å. Where a band edge is made of d levels whose shell isn't full, DD-RSH-CAM's gap can be far too wide: by 1 to 3 eV in the monoxides from MnO to NiO (Liu et al., 2020, J. Phys.: Condens. Matter 32, 015502). In our tests it is 0.7 eV too wide in TiO₂, whose shell is empty, and in LiCoO₂, whose cobalt has no moment, it is 6.5 eV where HSE06 gives 4.2.", "At a charge of 0 it was run only without spin, between two states that have spin. So a lower state there may have been missed, and the level that skips it isn't settled.", "A carrier is widely spread in the hybrid. In so small a cell its exchange with itself and the size correction then make its level too deep, so that isn't settled.", "As the Fermi level rises through the gap, the defect's charge seems to go from +1 to −1, then −2. (+1/−1) isn't settled, and came out 0.29 eV above the valence-band top and 1.02 eV below the conduction-band bottom. It takes more than one electron at once (negative U), and there the charge 0 lies 0.20 eV higher. (−1/−2) lies 0.62 eV above the valence-band top and 0.68 eV below the conduction-band bottom.", "At a charge of −1, with one unpaired electron and 73% of the atoms' spin on two Ru, its 3 nearest Ru (at first 2.32 to 2.39 Å away) move about 0.05 Å outwards, and its nearest Sb (at first 2.59 Å away) moves about 0.45 Å inwards. At a charge of +1, with one unpaired electron and 72% of the atoms' spin on two Ru, its 3 nearest Ru (at first 2.32 to 2.39 Å away) move about 0.1 Å outwards, and its nearest Sb (at first 2.59 Å away) moves about 0.15 Å outwards. At a charge of −2, its 3 nearest Ru (at first 2.32 to 2.39 Å away) move about 0.15 Å outwards, and its nearest Sb (at first 2.59 Å away) moves about 0.5 Å inwards.", "At a charge of +1 a carrier has a wide orbital, which in so small a cell gains up to 0.10 eV too much by exchange with itself, so it may be bound that much less.", "The remaining notes are on the crystal's structure and ground state.", "Without spin–orbit coupling, a narrow gap in r²SCAN of a compound of Sb, Te, Hg or Tl can be too wide as well as too narrow."]}, "run_times": {"this_property": ["Our DFT code, r²SCAN DFPT permittivity and Born charges with their ground state (12 atoms, 5×5×5 k-mesh, further k-points of its own for the field's response): 43 s on 16 vCPUs (AMD EPYC).", "Our DFT code, RPA@r²SCAN dielectric matrix at one q-point with its ground state (12 atoms, 4 k-points, 926 empty bands, 150 eV screening cutoff): 45 s on 16 vCPUs (Intel Xeon).", "Our DFT code, DD-RSH-CAM single point (12 atoms, 72 k-points): 2.2 min on 16 vCPUs (Intel Xeon).", "Our DFT code, DD-RSH-CAM's screened stand-in single point with band energies (12 atoms, 72 k-points, bands at 6 k-points): 3.3 min on 16 vCPUs (Intel Xeon).", "Our DFT code, r²SCAN single point (12 atoms, 40 k-points): 8 s on 4 vCPUs (Intel Xeon).", "Our DFT code, HSE06 single point with band energies (12 atoms, 72 k-points, bands at 6 k-points): 2.6 min on 16 vCPUs (Intel Xeon).", "Our DFT code, r²SCAN single point with band energies (12 atoms, 96 k-points, bands at 4 k-points): 9 s on 4 vCPUs (Intel Xeon).", "Our DFT code, r²SCAN DFPT Γ-point phonons, permittivity and Born charges with their ground state (12 atoms, 5×5×5 k-mesh, further k-points of its own for the field's response): 84 s on 16 vCPUs (AMD EPYC).", "pydefect, finite-size charge corrections, 16 runs: 1 to 3 s each on 4 vCPUs, summing to 39 s.", "Our DFT code, DD-RSH-CAM single point of the perfect supercell for the step to the valence-band top (72 atoms, 1 k-point): 72 s on 16 vCPUs (Intel Xeon).", "Our DFT code, DD-RSH-CAM single point with band edges for the step to the valence-band top (12 atoms, 100 k-points): 85 s on 16 vCPUs (Intel Xeon).", "Its runs, timed or not, include those on the perfect crystal, and the semilocal search for the defect's structures."]}}